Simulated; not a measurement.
{"subject": "Diffusion of Ge in place of Si, with one Si vacancy, along the (112)[1-10] symmetric tilt boundary of WSi2 (C11b)", "series": ["Vacancies, alone or with a guest, diffusing along the (112)[1-10] symmetric tilt boundary of WSi2 (C11b), in which the moving element changes", "Diffusion of Ge in place of Si, with one Si vacancy, along grain boundaries of WSi2 (C11b), in which the boundary changes"], "method": "Plane-wave PAW r²SCAN, at a cutoff of 360 eV, with no spin–orbit coupling, zero-point energy, tunnelling or entropy. The periodic cell has 168 sites and one defect, 9.1 Å from its images. Its size is fixed, as are the atoms at its second boundary, 14.1 Å away. The perfect crystal's cell has 81 sites, and meshes that are about as dense. A learned potential proposed the defect's forms and the hops between them, some of several atoms at once, within about 4.5 Å of the boundary. An optimiser of ours then relaxed on r²SCAN's forces the forms that might be lowest, and the forms and saddles of the lowest routes, aiming at 0.03 eV/Å, on 5 k-points and with a Gaussian smearing of 0.25 eV. Those runs had no spin. It passed by those of the host's hops that the potential, corrected by the case's DFT results, put about 0.3 eV or more under their route's top. Hops in which atoms pass from site to site in a ring round the cell, or that take an antisite about half its width from the rest of the defect, were left out. Each relaxed hop was traced from end to end, in steps that move no atom by more than about 1 Å, so a short one may have no points but its ends and its top. No frequencies were calculated. Each energy is a single point on 24 k-points, with a search for lower electronic states, extrapolated from a smearing of 0.15 eV. There the program solves a few k-points and interpolates to the rest, and the search's trials take a coarser mesh. The other methods are such single points on r²SCAN's deciding structures, on 24 k-points, scaled to their own volume of WSi2: PBEsol (330 eV, lengths × 0.9988) and RPBE (330 eV, lengths × 1.011). Lengths, charges and moments are r²SCAN's. A route is a chain of hops that carries Ge on without end, at least partly along the named direction, and its migration barrier is its highest point over that defect's lowest form. A guest and its vacancy or extra atom travel together, within about half the cell's width, so routes on which they part are left out. Of the host's atoms only Si was sent from site to site, so forms and routes with antisites weren't sought, though any that turned up count. They could raise or lower the barrier. Each migration barrier counts from the lowest state in its own cell, so where the boundary binds the mover it can have a higher one than the crystal and still carry more.", "known_errors": "In random cases without a gap, a second search, twice as hard and on another potential, changed the easiest direction's value by 0.03 eV on average (2% of the mean value), and by over 0.1 eV in 4 of 32, and the other direction's by 0.02 eV on average (1% of the mean value), and by over 0.1 eV in 3 of 32. In tests, mostly of metals' grain boundaries, a new search in a cell of about twice the area changed the easiest direction's value by 0.15 eV on average (8% of the mean value), and by over 0.1 eV in 7 of 12, and the other direction's by 0.13 eV on average (6% of the mean value), and by over 0.1 eV in 3 of 11. One ordered boundary or interface at 0 K isn't a real one, which is more disordered and has many routes. In MoSi2 and WSi2 a defect's energy can converge slowly with the cell's size. So a weak binding's sign may differ at a lower coverage. For Si sites at this twin the two cells' errors mostly cancel, so the perfect crystal's usual cell is kept. ", "lab_check": "Too few measurements could be compared to pass or fail our migration barriers in conducting compounds. The mean error of r²SCAN was 1.56 eV for 3 loosely measured activation energies of guests in films of TiN (205% of their size, with all of ours too high). Such measurements disagree widely, and a film may have open gaps between its grains.", "clean_boundary": {"method": "r²SCAN", "crystal": "C11b", "disorientation_deg": 60.27, "energy_J_m2": 1.663, "excess_volume_A": 0.39, "work_of_separation_J_m2": 3.43, "roomiest_hole_radius_A": 2.3, "roomiest_hole_radius_in_the_bulk_A": 1.74, "repeat_in_coincidence_cells": 1, "found_by": "A search of 8,055 trials on interatomic potentials, ranked by the learned PET-MAD, varied the grains' slide, the boundary's number of atoms and its repeat, at the crystal's composition. r²SCAN relaxed the lowest candidates, and this is the lowest of those that ended soundly, or the simplest that ties with it. Another form lies within 3% of its energy."}, "in_the_perfect_crystal": [{"defect": "Ge in place of Si, with one Si vacancy", "searched": {"PET-MAD": {"starts": 42, "forms": 11, "paths": 19}, "r²SCAN": {"forms": 3, "paths": 2, "further_tops_looked_at": 1}}, "forms": [{"form": "A", "Ge": {"neighbours_A": {"W": [2.6, 2.6, 2.6, 2.6, 2.77], "Si": [2.71, 2.71, 2.71, 2.71, 3.21, 3.21, 3.21, 3.21]}, "next_atom_beyond_those_A": 3.98, "Voronoi_volume_A3": 15.5, "from_the_nearest_Si_site_A": 0.16, "Bader_charge_e": -0.26}, "emptiest_Si_site_before_it_was_emptied": {"neighbours_A": {"Si": [2.58, 2.63, 2.63, 2.63, 2.63, 3.21, 3.21, 3.21, 3.21], "W": [2.61, 2.61, 2.61, 2.61, 2.61]}, "next_atom_beyond_those_A": 4.12, "Voronoi_volume_A3": 13.4}, "nearest_atom_to_that_site_now_A": 2.42, "Ge_to_that_A": 2.42, "over_the_lowest_form_eV": {"r²SCAN": 0.0}}, {"form": "B", "Ge": {"neighbours_A": {"W": [2.56, 2.6, 2.69, 2.69, 2.82], "Si": [2.59, 2.59, 2.67, 2.76, 3.0, 3.0, 3.34, 3.34]}, "next_atom_beyond_those_A": 4.04, "Voronoi_volume_A3": 15.3, "from_the_nearest_Si_site_A": 0.2, "Bader_charge_e": -0.14}, "emptiest_Si_site_before_it_was_emptied": {"neighbours_A": {"Si": [2.58, 2.63, 2.63, 2.63, 2.63, 3.21, 3.21, 3.21, 3.21], "W": [2.61, 2.61, 2.61, 2.61, 2.61]}, "next_atom_beyond_those_A": 4.12, "Voronoi_volume_A3": 13.4}, "nearest_atom_to_that_site_now_A": 2.43, "Ge_to_that_A": 2.43, "over_the_lowest_form_eV": {"r²SCAN": 0.05}}, {"form": "C", "Ge": {"neighbours_A": {"Si": [2.6, 2.6, 2.61, 2.68, 2.68, 3.21, 3.21, 3.33], "W": [2.62, 2.62, 2.63, 2.67, 2.67]}, "next_atom_beyond_those_A": 3.99, "Voronoi_volume_A3": 13.9, "from_the_nearest_Si_site_A": 0.07, "Bader_charge_e": -0.24}, "emptiest_Si_site_before_it_was_emptied": {"neighbours_A": {"Si": [2.58, 2.63, 2.63, 2.63, 2.63, 3.21, 3.21, 3.21, 3.21], "W": [2.61, 2.61, 2.61, 2.61, 2.61]}, "next_atom_beyond_those_A": 4.12, "Voronoi_volume_A3": 13.4}, "nearest_atom_to_that_site_now_A": 2.44, "Ge_to_that_A": 3.15, "over_the_lowest_form_eV": {"r²SCAN": 0.22}}], "main_hops": [{"hop": 1, "between_forms": ["B", "B"], "atoms_that_move_A": [["Ge", 2.23]], "Ge_at_the_top": {"neighbours_A": {"W": [2.39, 2.39], "Si": [2.63, 2.63, 2.64, 2.64]}, "next_atom_beyond_those_A": 3.23, "Voronoi_volume_A3": 16.9, "Bader_charge_e": -0.02}, "top_over_its_two_ends_eV": {"r²SCAN": [0.54, 0.54]}, "top_over_the_lowest_form_eV": {"r²SCAN": 0.58}}, {"hop": 2, "between_forms": ["C", "B"], "atoms_that_move_A": [["Si", 2.36]], "Si_at_the_top": {"neighbours_A": {"W": [2.37, 2.39], "Si": [2.41, 2.43]}, "next_atom_beyond_those_A": 2.79, "Voronoi_volume_A3": 16.4, "Bader_charge_e": 0.07}, "top_over_its_two_ends_eV": {"r²SCAN": [0.6, 0.77]}, "top_over_the_lowest_form_eV": {"r²SCAN": 0.82}}], "lowest_route_in_any_direction": {"hops_in_a_repeat": 10, "repeat_A": 4.54, "highest_hop": 2, "migration_barrier_eV": {"r²SCAN": 0.82, "PBEsol": 0.82, "RPBE": 0.75}}}], "at_the_boundary": [{"defect": "Ge in place of Si, with one Si vacancy", "searched": {"PET-MAD": {"starts": 96, "forms": 84, "paths": 280}, "r²SCAN": {"forms": 32, "paths": 19, "further_tops_looked_at": 16}}, "forms": [{"form": "A", "Ge": {"height_A": 0.0, "neighbours_A": {"W": [2.67, 2.67, 3.1, 3.1, 3.18, 3.18], "Si": [2.83, 2.83, 2.83, 2.83]}, "next_atom_beyond_those_A": 3.36, "Voronoi_volume_A3": 19.0, "from_the_nearest_Si_site_A": 1.12}, "emptiest_Si_site_before_it_was_emptied": {"height_A": 1.12, "neighbours_A": {"Si": [2.24, 2.44, 2.61, 2.61, 3.0, 3.0], "W": [2.46, 2.56, 2.73, 2.73]}, "next_atom_beyond_those_A": 3.58, "Voronoi_volume_A3": 14.0}, "nearest_atom_to_that_site_now_A": 1.12, "Ge_to_that_A": 1.12, "over_the_lowest_form_eV": {"r²SCAN": 0.0}}, {"form": "B", "Ge": {"height_A": 2.66, "neighbours_A": {"W": [2.6, 2.66, 2.67, 2.72, 2.73], "Si": [2.61, 2.61, 2.66, 2.73, 2.73, 2.98, 3.24, 3.32]}, "next_atom_beyond_those_A": 3.97, "Voronoi_volume_A3": 14.3, "from_the_nearest_Si_site_A": 0.12}, "emptiest_Si_site_before_it_was_emptied": {"height_A": 1.12, "neighbours_A": {"Si": [2.24, 2.44, 2.61, 2.61, 3.0, 3.0], "W": [2.46, 2.56, 2.73, 2.73]}, "next_atom_beyond_those_A": 3.58, "Voronoi_volume_A3": 14.0}, "nearest_atom_to_that_site_now_A": 1.62, "Ge_to_that_A": 2.89, "over_the_lowest_form_eV": {"r²SCAN": 0.6}}, {"form": "C", "Ge": {"height_A": 2.73, "neighbours_A": {"W": [2.61, 2.61, 2.65, 2.66, 2.77], "Si": [2.68, 2.68, 2.68, 2.69, 2.75, 2.97, 3.0, 3.22, 3.24]}, "next_atom_beyond_those_A": 4.06, "Voronoi_volume_A3": 14.1, "from_the_nearest_Si_site_A": 0.03}, "emptiest_Si_site_before_it_was_emptied": {"height_A": 1.12, "neighbours_A": {"Si": [2.24, 2.44, 2.61, 2.61, 3.0, 3.0], "W": [2.46, 2.56, 2.73, 2.73]}, "next_atom_beyond_those_A": 3.58, "Voronoi_volume_A3": 14.0}, "nearest_atom_to_that_site_now_A": 1.63, "Ge_to_that_A": 4.44, "over_the_lowest_form_eV": {"r²SCAN": 0.62}}, {"form": "D", "Ge": {"height_A": 1.09, "neighbours_A": {"Si": [2.26, 2.46, 2.66, 2.66, 3.0, 3.0], "W": [2.51, 2.58, 2.67, 2.67]}, "next_atom_beyond_those_A": 3.59, "Voronoi_volume_A3": 14.3, "from_the_nearest_Si_site_A": 0.03}, "emptiest_Si_site_before_it_was_emptied": {"height_A": 1.12, "neighbours_A": {"Si": [2.24, 2.44, 2.61, 2.61, 3.0, 3.0], "W": [2.46, 2.56, 2.73, 2.73]}, "next_atom_beyond_those_A": 3.58, "Voronoi_volume_A3": 14.0}, "nearest_atom_to_that_site_now_A": 1.59, "Ge_to_that_A": 5.05, "over_the_lowest_form_eV": {"r²SCAN": 0.68}}, {"form": "E", "Ge": {"height_A": 2.76, "neighbours_A": {"W": [2.61, 2.61, 2.61, 2.69, 2.81], "Si": [2.64, 2.68, 2.71, 2.75, 2.75, 3.04, 3.04, 3.25, 3.25]}, "next_atom_beyond_those_A": 4.06, "Voronoi_volume_A3": 14.3, "from_the_nearest_Si_site_A": 0.02, "Bader_charge_e": -0.17}, "emptiest_Si_site_before_it_was_emptied": {"height_A": 2.76, "neighbours_A": {"W": [2.6, 2.6, 2.61, 2.63, 2.76], "Si": [2.6, 2.65, 2.65, 2.66, 2.74, 3.0, 3.0, 3.23, 3.23]}, "next_atom_beyond_those_A": 4.11, "Voronoi_volume_A3": 13.7}, "nearest_atom_to_that_site_now_A": 2.46, "Ge_to_that_A": 4.54, "over_the_lowest_form_eV": {"r²SCAN": 1.78}}, {"form": "F", "Ge": {"height_A": 1.15, "neighbours_A": {"Si": [2.29, 2.43, 2.54, 2.76], "W": [2.48, 2.59, 2.7, 2.88]}, "next_atom_beyond_those_A": 3.07, "Voronoi_volume_A3": 15.0, "from_the_nearest_Si_site_A": 0.15, "Bader_charge_e": -0.46}, "emptiest_Si_site_before_it_was_emptied": {"height_A": 2.76, "neighbours_A": {"W": [2.6, 2.6, 2.61, 2.63, 2.76], "Si": [2.6, 2.65, 2.65, 2.66, 2.74, 3.0, 3.0, 3.23, 3.23]}, "next_atom_beyond_those_A": 4.11, "Voronoi_volume_A3": 13.7}, "nearest_atom_to_that_site_now_A": 2.45, "Ge_to_that_A": 2.86, "over_the_lowest_form_eV": {"r²SCAN": 1.79}}], "main_hops": [{"hop": 1, "between_forms": ["one that isn't listed", "one that isn't listed"], "atoms_that_move_A": [["Si", 2.47], ["Ge", 2.43]], "Ge_at_the_top": {"height_A": 1.21, "neighbours_A": {"Si": [2.39, 2.46, 2.65, 3.03], "W": [2.46, 2.52, 2.78]}, "next_atom_beyond_those_A": 3.1, "Voronoi_volume_A3": 16.6, "Bader_charge_e": -0.24}, "top_over_the_lowest_form_eV": {"r²SCAN": 1.73}}, {"hop": 2, "between_forms": ["A", "D"], "atoms_that_move_A": [["Si", 2.55], ["Si", 2.5], ["Ge", 1.1]], "Ge_at_the_top": {"height_A": 0.84, "neighbours_A": {"Si": [2.45, 2.63, 2.63, 2.75], "W": [2.57, 2.57, 2.68, 2.72]}, "next_atom_beyond_those_A": 3.07, "Voronoi_volume_A3": 15.7}, "top_over_its_two_ends_eV": {"r²SCAN": [1.75, 1.07]}, "top_over_the_lowest_form_eV": {"r²SCAN": 1.75}}, {"hop": 3, "between_forms": ["B", "F"], "atoms_that_move_A": [["Ge", 2.76]], "Ge_at_the_top": {"height_A": 1.88, "neighbours_A": {"Si": [2.24, 2.24, 2.84], "W": [2.51, 2.56, 2.72, 2.82]}, "next_atom_beyond_those_A": 3.25, "Voronoi_volume_A3": 16.1, "Bader_charge_e": -0.97}, "top_over_its_two_ends_eV": {"r²SCAN": [1.83, 0.64]}, "top_over_the_lowest_form_eV": {"r²SCAN": 2.43}}, {"hop": 4, "between_forms": ["C", "E"], "atoms_that_move_A": [["Si", 2.47], ["Si", 2.43]], "Si_at_the_top": {"height_A": 1.16, "neighbours_A": {"Si": [2.26, 2.41, 2.77, 2.77], "W": [2.48, 2.52, 2.64]}, "next_atom_beyond_those_A": 2.97, "Voronoi_volume_A3": 15.4, "Bader_charge_e": -0.16}, "top_over_its_two_ends_eV": {"r²SCAN": [2.04, 0.88]}, "top_over_the_lowest_form_eV": {"r²SCAN": 2.66}}], "lowest_route_along_[1-10]": {"hops_in_a_repeat": 9, "repeat_A": {"[1-10]": 4.54, "[11-1]": 0.0}, "highest_hop": 2, "migration_barrier_eV": {"r²SCAN": 1.75, "PBEsol": 1.76, "RPBE": 1.69}}, "lowest_route_along_[11-1]": {"hops_in_a_repeat": 12, "repeat_A": {"[1-10]": 0.0, "[11-1]": 4.51}, "highest_hop": 4, "migration_barrier_eV": {"r²SCAN": 2.66, "PBEsol": 2.75, "RPBE": 2.52}}}], "result": {"in the perfect crystal": {"migration_barrier_eV": {"r²SCAN": 0.82, "PBEsol": 0.82, "RPBE": 0.75}}, "along [1-10]": {"migration_barrier_eV": {"r²SCAN": 1.75, "PBEsol": 1.76, "RPBE": 1.69}}, "along [11-1]": {"migration_barrier_eV": {"r²SCAN": 2.66, "PBEsol": 2.75, "RPBE": 2.52}}, "segregation_energy_eV_negative_if_bound": {"r²SCAN": -1.75, "PBEsol": -1.85, "RPBE": -1.66}, "easiest_top_over_the_lowest_state_in_the_perfect_crystal_eV": {"r²SCAN": 0.0, "PBEsol": -0.09, "RPBE": 0.03}, "easiest_direction_less_the_perfect_crystal_eV": {"r²SCAN": 0.93, "PBEsol": 0.94, "RPBE": 0.94}, "agreement": "The methods agree on the sign. In r²SCAN, PBEsol and RPBE the migration barrier is higher along the boundary. They span 0.01 eV, or 1% of the largest.", "with_the_segregation_energy_counted": {"about": "That difference plus the segregation energy is the change in the activation energy of the flux that this defect carries, while it's dilute and in equilibrium with the perfect crystal. A strongly bound one soon fills its sites, and then gains less. Another defect may carry more.", "easiest_direction_less_the_perfect_crystal_eV": {"r²SCAN": -0.82, "PBEsol": -0.91, "RPBE": -0.72}, "agreement": "The methods agree on the sign. In r²SCAN, PBEsol and RPBE that flux has a lower activation energy along the boundary. They span 0.19 eV, or 21% of the largest."}, "log10_rates": {"about": "The common logarithm of (kT/h) exp(−E/kT), per second, with that migration barrier as E. The prefactor is assumed, and entropies and correlation are left out, so it may be off by a few powers of ten. It's for a defect that is already there.", "at_100_C": {"easiest direction": {"r²SCAN": -10.7, "PBEsol": -10.9, "RPBE": -9.9, "spread": 1.0}, "perfect crystal": {"r²SCAN": 1.8, "PBEsol": 1.8, "RPBE": 2.8, "spread": 1.0}}, "at_400_C": {"easiest direction": {"r²SCAN": 0.0, "PBEsol": -0.0, "RPBE": 0.5, "spread": 0.5}, "perfect crystal": {"r²SCAN": 7.0, "PBEsol": 7.0, "RPBE": 7.5, "spread": 0.5}}}}, "structures": {"of": "Ge in place of Si, with one Si vacancy, at the boundary, relaxed in r²SCAN", "cell_A": [[9.0838, 0.0, 0.0], [4.5419, 9.0292, 0.0], [0.0, 0.0, 28.2656]], "boundary_at_z_A": 14.13, "symbols": "W W W W Si Si Si Si Si Si Si Si Si Si Si Si Si Si Si Si W W W W W W W W W W W W W W W W W W W W W W W W W W W W W W W W W W W W W W W W W W W W W W W W W W W W Si Si Si Si Si Si Si Si Si Si Si Si Si Si Si Si Si Si Si Si Si Si Si Si Si Si Si Si Si Si Si Si Si Si Si Si Si Si Si Si Si Si Si Si Si Si Si Si Si Si Si Si Si Si Si Si Si Si Si Si Si Si Si Si Si Si Si Si Si Si Si Si Si Si Si Si Si Si Si Si Si Si Si Si Si Si Si Si Si Si Si Si Si Si Ge", "lowest_form_A": [[1.14, 0.5, 0.0], [5.68, 0.5, 0.0], [5.68, 5.01, 0.0], [10.22, 5.01, 0.0], [3.41, 3.99, 1.12], [1.14, 2.72, 1.34], [1.14, 2.72, 26.92], [3.41, 3.99, 27.15], [7.95, 3.99, 1.12], [5.68, 2.72, 1.34], [5.68, 2.72, 26.92], [7.95, 3.99, 27.15], [7.95, 8.51, 1.12], [5.68, 7.23, 1.34], [5.68, 7.23, 26.92], [7.95, 8.51, 27.15], [12.49, 8.51, 1.12], [10.22, 7.23, 1.34], [10.22, 7.23, 26.92], [12.49, 8.51, 27.15], [3.4, 1.68, 2.22], [1.14, 2.81, 4.12], [3.4, 3.94, 6.12], [1.14, 0.56, 8.08], [3.41, 1.7, 10.06], [1.13, 2.84, 11.99], [3.4, 3.98, 14.13], [1.13, 2.84, 16.28], [3.41, 1.7, 18.21], [1.13, 0.56, 20.18], [3.41, 3.95, 22.14], [1.14, 2.81, 24.15], [3.4, 1.68, 26.05], [7.95, 1.68, 2.22], [5.68, 2.81, 4.11], [7.95, 3.94, 6.12], [5.68, 0.56, 8.05], [7.95, 1.7, 10.06], [5.68, 2.82, 11.92], [7.95, 3.98, 14.13], [5.68, 2.82, 16.34], [7.95, 1.7, 18.21], [5.68, 0.56, 20.22], [7.95, 3.95, 22.14], [5.68, 2.81, 24.15], [7.95, 1.68, 26.05], [7.95, 6.19, 2.22], [5.68, 7.32, 4.12], [7.95, 8.46, 6.13], [5.68, 5.08, 8.05], [7.95, 6.21, 10.05], [5.68, 7.3, 11.96], [8.08, 8.48, 14.13], [5.68, 7.3, 16.3], [7.95, 6.21, 18.22], [5.68, 5.08, 20.22], [7.95, 8.46, 22.14], [5.68, 7.32, 24.15], [7.95, 6.19, 26.04], [12.49, 6.19, 2.22], [10.22, 7.32, 4.11], [12.49, 8.46, 6.13], [10.22, 5.08, 8.05], [12.48, 6.21, 10.05], [10.22, 7.32, 11.93], [12.35, 8.48, 14.13], [10.22, 7.32, 16.34], [12.48, 6.21, 18.22], [10.22, 5.08, 20.22], [12.49, 8.46, 22.14], [10.22, 7.32, 24.15], [12.49, 6.19, 26.04], [1.14, 0.54, 2.78], [3.41, 3.94, 3.57], [3.4, 1.68, 4.78], [1.14, 0.55, 5.46], [1.14, 2.82, 6.75], [3.4, 1.68, 7.45], [3.4, 3.96, 8.75], [1.13, 2.8, 9.43], [1.14, 0.57, 10.77], [3.41, 3.96, 11.4], [3.37, 1.74, 12.82], [3.37, 1.74, 15.45], [3.41, 3.96, 16.86], [1.13, 0.57, 17.5], [1.13, 2.8, 18.83], [3.4, 3.96, 19.52], [3.4, 1.68, 20.82], [1.14, 2.82, 21.51], [1.14, 0.55, 22.81], [3.4, 1.68, 23.49], [3.41, 3.94, 24.7], [1.14, 0.54, 25.48], [5.68, 0.54, 2.78], [7.95, 3.94, 3.57], [7.95, 1.68, 4.78], [5.68, 0.55, 5.45], [5.68, 2.82, 6.74], [7.95, 1.68, 7.45], [7.95, 3.96, 8.75], [5.68, 2.82, 9.4], [5.68, 0.55, 10.6], [7.94, 3.96, 11.4], [7.98, 1.74, 12.82], [5.68, 0.5, 13.01], [5.68, 0.5, 15.26], [7.99, 1.74, 15.45], [7.94, 3.96, 16.86], [5.68, 0.55, 17.66], [5.68, 2.83, 18.86], [7.95, 3.96, 19.52], [7.95, 1.68, 20.82], [5.68, 2.82, 21.52], [5.68, 0.55, 22.82], [7.95, 1.68, 23.49], [7.95, 3.94, 24.7], [5.68, 0.54, 25.49], [5.68, 5.06, 2.78], [7.95, 8.46, 3.57], [7.95, 6.2, 4.78], [5.68, 5.06, 5.45], [5.68, 7.34, 6.76], [7.95, 6.2, 7.44], [7.94, 8.48, 8.76], [5.68, 7.35, 9.43], [5.68, 5.11, 10.62], [7.91, 8.49, 11.46], [7.95, 6.29, 12.81], [5.68, 5.01, 13.02], [5.68, 5.01, 15.25], [7.95, 6.29, 15.46], [7.91, 8.49, 16.81], [5.68, 5.11, 17.65], [5.68, 7.35, 18.84], [7.94, 8.48, 19.5], [7.95, 6.2, 20.82], [5.68, 7.34, 21.51], [5.68, 5.06, 22.82], [7.95, 6.2, 23.49], [7.95, 8.46, 24.7], [5.68, 5.06, 25.49], [10.22, 5.06, 2.78], [12.49, 8.46, 3.57], [12.49, 6.2, 4.78], [10.22, 5.06, 5.45], [10.22, 7.34, 6.75], [12.49, 6.2, 7.44], [12.5, 8.48, 8.76], [10.22, 7.33, 9.4], [10.22, 5.06, 10.61], [12.52, 8.49, 11.46], [12.49, 6.29, 12.81], [10.22, 5.03, 13.02], [10.22, 5.03, 15.25], [12.49, 6.29, 15.46], [12.52, 8.49, 16.81], [10.22, 5.06, 17.66], [10.22, 7.33, 18.87], [12.5, 8.48, 19.5], [12.49, 6.2, 20.82], [10.22, 7.34, 21.52], [10.22, 5.06, 22.82], [12.49, 6.2, 23.49], [12.49, 8.46, 24.7], [10.22, 5.06, 25.49], [1.13, 0.6, 14.13]], "top_of_the_easiest_route_A": [[1.14, 0.5, 0.0], [5.68, 0.5, 0.0], [5.68, 5.01, 0.0], [10.22, 5.01, 0.0], [3.41, 3.99, 1.12], [1.14, 2.72, 1.34], [1.14, 2.72, 26.92], [3.41, 3.99, 27.15], [7.95, 3.99, 1.12], [5.68, 2.72, 1.34], [5.68, 2.72, 26.92], [7.95, 3.99, 27.15], [7.95, 8.51, 1.12], [5.68, 7.23, 1.34], [5.68, 7.23, 26.92], [7.95, 8.51, 27.15], [12.49, 8.51, 1.12], [10.22, 7.23, 1.34], [10.22, 7.23, 26.92], [12.49, 8.51, 27.15], [3.41, 1.67, 2.22], [1.14, 2.8, 4.11], [3.41, 3.93, 6.11], [1.14, 0.54, 8.05], [3.41, 1.67, 10.04], [1.13, 2.8, 11.94], [3.42, 4.0, 14.09], [1.08, 2.89, 16.37], [3.4, 1.7, 18.21], [1.14, 0.58, 20.22], [3.4, 3.96, 22.15], [1.13, 2.82, 24.16], [3.41, 1.68, 26.05], [7.95, 1.67, 2.22], [5.68, 2.8, 4.11], [7.95, 3.93, 6.11], [5.68, 0.54, 8.05], [7.95, 1.67, 10.04], [5.68, 2.79, 11.95], [7.95, 3.98, 14.12], [5.73, 2.91, 16.37], [7.94, 1.72, 18.24], [5.68, 0.58, 20.21], [7.95, 3.96, 22.15], [5.68, 2.82, 24.16], [7.95, 1.68, 26.05], [7.95, 6.19, 2.22], [5.68, 7.31, 4.11], [7.95, 8.44, 6.12], [5.68, 5.06, 8.04], [7.95, 6.18, 10.03], [5.68, 7.29, 11.92], [7.96, 8.41, 14.03], [5.71, 7.39, 16.32], [7.95, 6.23, 18.25], [5.67, 5.1, 20.23], [7.95, 8.48, 22.15], [5.68, 7.33, 24.16], [7.95, 6.2, 26.05], [12.49, 6.19, 2.22], [10.22, 7.31, 4.11], [12.49, 8.44, 6.12], [10.22, 5.06, 8.04], [12.49, 6.18, 10.03], [10.21, 7.3, 11.94], [12.47, 8.45, 14.07], [10.2, 7.36, 16.31], [12.49, 6.24, 18.21], [10.22, 5.1, 20.23], [12.49, 8.48, 22.14], [10.22, 7.33, 24.16], [12.49, 6.2, 26.05], [1.14, 0.54, 2.77], [3.41, 3.93, 3.56], [3.41, 1.67, 4.77], [1.14, 0.53, 5.44], [1.14, 2.8, 6.74], [3.41, 1.66, 7.44], [3.41, 3.93, 8.73], [1.13, 2.79, 9.4], [1.14, 0.54, 10.66], [3.4, 3.93, 11.39], [3.43, 1.74, 12.81], [2.02, 0.83, 15.51], [3.4, 3.92, 16.79], [1.03, 0.58, 17.65], [1.15, 2.85, 18.88], [3.41, 3.99, 19.5], [3.41, 1.71, 20.81], [1.14, 2.84, 21.53], [1.13, 0.56, 22.82], [3.41, 1.7, 23.49], [3.4, 3.95, 24.7], [1.14, 0.55, 25.49], [5.68, 0.54, 2.77], [7.95, 3.93, 3.56], [7.95, 1.67, 4.77], [5.68, 0.53, 5.44], [5.68, 2.8, 6.74], [7.95, 1.66, 7.44], [7.95, 3.93, 8.73], [5.68, 2.78, 9.41], [5.67, 0.54, 10.7], [7.95, 3.92, 11.38], [7.91, 1.74, 12.84], [5.74, 0.4, 13.31], [4.59, 1.04, 15.43], [7.94, 1.75, 15.45], [7.96, 3.99, 16.89], [5.75, 0.59, 17.58], [5.66, 2.84, 18.88], [7.95, 3.98, 19.54], [7.95, 1.7, 20.84], [5.67, 2.84, 21.53], [5.68, 0.56, 22.82], [7.95, 1.69, 23.5], [7.95, 3.95, 24.7], [5.68, 0.55, 25.49], [5.68, 5.05, 2.77], [7.95, 8.45, 3.56], [7.95, 6.19, 4.77], [5.68, 5.05, 5.44], [5.68, 7.32, 6.74], [7.95, 6.18, 7.43], [7.95, 8.46, 8.74], [5.68, 7.32, 9.39], [5.68, 5.05, 10.6], [7.95, 8.46, 11.4], [7.95, 6.23, 12.76], [5.67, 4.99, 13.01], [5.67, 5.06, 15.25], [7.96, 6.29, 15.44], [7.98, 8.41, 16.98], [5.67, 5.13, 17.66], [5.67, 7.36, 18.86], [7.95, 8.5, 19.55], [7.95, 6.22, 20.84], [5.67, 7.35, 21.53], [5.67, 5.07, 22.83], [7.95, 6.21, 23.5], [7.95, 8.47, 24.7], [5.68, 5.06, 25.49], [10.22, 5.05, 2.77], [12.49, 8.45, 3.56], [12.49, 6.19, 4.77], [10.22, 5.05, 5.44], [10.22, 7.32, 6.74], [12.49, 6.18, 7.43], [12.49, 8.45, 8.74], [10.22, 7.32, 9.4], [10.22, 5.05, 10.6], [12.49, 8.45, 11.41], [12.49, 6.25, 12.81], [10.23, 4.98, 13.02], [10.24, 5.04, 15.25], [12.5, 6.31, 15.46], [12.48, 8.54, 16.71], [10.23, 5.13, 17.65], [10.23, 7.36, 18.86], [12.48, 8.5, 19.5], [12.49, 6.22, 20.82], [10.22, 7.35, 21.52], [10.22, 5.08, 22.83], [12.49, 6.21, 23.49], [12.49, 8.46, 24.7], [10.22, 5.06, 25.49], [1.07, 0.43, 13.29]]}, "run_times": ["search for forms and paths on the learned potential PET-MAD (167 atoms): 1,722 s on 16 vCPUs (AMD EPYC).", "r²SCAN relaxations of forms, paths and saddles in the DFT code, 15 runs (167 atoms): 16 to 157 s each on one H100.", "force constants on the learned potential PET-MAD, from which DFT's optimiser starts, 12 runs (167 atoms): 55 to 397 s each on 8 vCPUs (AMD EPYC, Intel Xeon).", "search for forms and paths on the learned potential PET-MAD, 17 runs (80 to 167 atoms): 2 to 2,047 s each on 8 vCPUs (AMD EPYC, Intel Xeon).", "r²SCAN single point, with a search for lower electronic states, in the DFT code, 11 runs (167 to 168 atoms): 33 to 45 s each on one H100.", "PBEsol stresses of the perfect crystal, for its lattice, in the DFT code (3 atoms): 22 s on 16 vCPUs (AMD EPYC).", "PBEsol single point, with a search for lower electronic states, in the DFT code, 4 runs (167 atoms): 20 to 27 s each on one H100.", "RPBE stresses of the perfect crystal, for its lattice, in the DFT code (3 atoms): 25 s on 16 vCPUs (AMD EPYC).", "RPBE single point, with a search for lower electronic states, in the DFT code, 4 runs (167 atoms): 20 to 30 s each on one H100.", "PBEsol single point, with a search for lower electronic states, in the DFT code (168 atoms): 23 s on one H200.", "RPBE single point, with a search for lower electronic states, in the DFT code (168 atoms): 29 s on one H200.", "r²SCAN relaxations of forms, paths and saddles in the DFT code, 4 runs (80 atoms): 148 to 315 s each on 8 vCPUs (AMD EPYC 9755).", "r²SCAN single point, with a search for lower electronic states, in the DFT code, 6 runs (80 to 81 atoms): 243 to 365 s each on 8 vCPUs (AMD EPYC, AMD EPYC 9755).", "PBEsol single point, with a search for lower electronic states, in the DFT code, 4 runs (80 to 81 atoms): 87 to 186 s each on 8 vCPUs (AMD EPYC, AMD EPYC 9755).", "RPBE single point, with a search for lower electronic states, in the DFT code, 4 runs (80 to 81 atoms): 119 to 172 s each on 8 vCPUs (AMD EPYC, AMD EPYC 9755)."]}